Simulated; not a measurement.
{"formula": "Sr2CaCl6", "space_group": "P4_2/mnm", "property": "Bader charges", "method": {"name": "r²SCAN+rVV10, with Bader's analysis of the density", "program": "our DFT code", "known_error": "In our tests on over 100 crystals, our DFT code's and VASP's mean charges of an element differed by 0.01 e in the median, and by about 0.3 e at most, in perchlorates, where our DFT code's match a calculation with all the electrons."}, "notes": ["A Bader charge is not an oxidation state: in a salt it's usually smaller, and in an alloy it also counts how the atoms share the space.", "Our own script averages the atoms' charges, and gives any maximum of the density on a bond between two like atoms of a non-metal or metalloid to those atoms.", "The remaining notes are on the crystal's structure and ground state.", "The gap of a halide in r²SCAN+rVV10 is typically 25 to 35% too narrow, by our tests."], "structure": {"cell": {"a": 6.568, "c": 13.038}, "sites": [["Sr", "4e", 0, 0, 0.3334], ["Ca", "2a", 0, 0, 0], ["Cl", "4f", 0.2949, 0.2949, 0], ["Cl", "8j", 0.308, 0.308, 0.3407]], "relaxed_in": "r²SCAN+rVV10", "starting_structure": "a calculated one from the Alexandria database"}, "values": {"mean_charges_e": {"Sr": 1.64, "Ca": 1.62, "Cl": -0.82}, "mean_basin_volumes_Å3": {"Sr": 19.0, "Ca": 13.3, "Cl": 37.7}}, "ground_state": {"method": "r²SCAN+rVV10", "program": "our DFT code", "energy_above_hull_meV_per_atom": 60, "magnetic_order": "none"}, "run_times": {"this_property": ["Our DFT code, r²SCAN+rVV10 single point with Bader charges (18 atoms, 64 k-points): 33 s on 4 vCPUs (Intel Xeon)."]}}